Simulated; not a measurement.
{"formula": "ZrRh", "space_group": "Cmcm", "property": "optical response and colour of a metal", "method": {"name": "r²SCAN", "program": "dft", "known_error": "In our tests on 21 metals, its reflectance near 633 nm missed the measured one by 4 percentage points in the median, but by 19 to 28 in copper, TiN and AuAl₂, and in an earlier test by 38 in VN."}, "notes": ["The spectrum is that of independent particles, without local fields or spin–orbit coupling. The free electrons' damping isn't calculated, but taken as 0.1 eV. The transitions between bands are smeared by 0.1 eV, and their lifetimes, which would smooth peaks and dips, are left out.", "A reflectance is a flat surface's at normal incidence, and the colour is that of its mirror reflection in daylight. They and ε are means over polarisations. The film is free-standing and has that mean ε, and the sunlight is AM1.5G. The sphere is far smaller than the wavelength, and a value for a range is a mean over photon energy. The dip is the lowest clear local minimum from 390 to 750 nm, and its place is only rough.", "The lowest plasmon is taken as the first energy at which ε₁ rises through zero with an ε₂ under 2, or under 5 if that zero is sharp. The strongest peak of energy loss can lie far higher. Over 8 eV ε₁ often grazes zero, so the plasmon can be many eV wide, and another zero could have counted. Its energy hasn't been tested against measurement.", "The remaining notes are on the crystal's structure and ground state.", "A crystal with this formula and space group has been made, but this one began from another, predicted structure, and needn't have the same arrangement of atoms."], "caution": "The crystal's structure or ground state is in some doubt; see the notes after the results.", "structure": {"cell": {"a": 3.216, "b": 10.057, "c": 4.454}, "sites": [["Zr", "4c", 0, 0.1404, 0.25], ["Rh", "4c", 0, 0.4067, 0.25]], "relaxed_in": "r²SCAN", "starting_structure": "a guess, made by putting other elements into a known structure and scaling its cell"}, "values": {"unscreened_plasma_energy_of_free_electrons_eV": 4.49, "least_unscreened_plasma_energy_over_polarisations_eV": 3.43, "polarisation_of_plasmon_and_onset": "along c", "lowest_plasmon_eV": 10.26, "interband_onset_eV": null, "reflectance_percent": {"450 nm": 50, "550 nm": 53, "633 nm": 55, "650 nm": 56}, "permittivity_at_633_nm": {"ε1": 1.2, "ε2": 23}, "dip_in_reflectance": {"wavelength_nm": 410, "reflectance_percent": 47}, "interband_ε2": {"0.5 eV": 66, "0.75 eV": 35, "1 eV": 23, "1.25 eV": 20, "1.5 eV": 20, "2 eV": 22, "3 eV": 17, "5 eV": 12}, "colour_CIELAB": {"L*": 78, "a*": 0, "b*": 3, "C*": 3}, "sunlight_absorbed_by_an_opaque_piece_percent": 43, "daylight_through_a_10_nm_film_percent": 21, "width_of_hyperbolic_range_eV": 0.0, "absorption_of_a_small_sphere_in_water_um2_per_um3": {"400 to 700 nm": 13, "700 to 1350 nm": 5.2}, "mean_interband_ε2_from_800_to_2500_nm": 29}, "ground_state": {"method": "r²SCAN", "program": "dft", "energy_above_hull_meV_per_atom": 20, "magnetic_order": "none"}, "notes_on_the_results": {"notes": ["The free electrons' plasma energy is 4.49 eV (4.8 along a, 3.4 along b and 5.1 along c). The plasmon is given for light polarised along c, where the crystal conducts best. That polarisation's ε₁ first rises through zero at 1.30 eV, but with an ε₂ of 14 that is too damped to count as a plasmon. The lowest zero that is sharp, or has little loss, is the plasmon at 10.26 eV.", "Up to 8 eV, the mean ε₂ of the transitions between bands has a local peak of 29 at 1.8 eV. For light polarised along c, the ε₂ of the transitions between bands is already over 1 at 0.3 eV, the lowest energy that is looked at, so no onset is given. A clear window, in which it stays under 1 just above the plasmon, is looked for only where the plasmon lies under 5 eV.", "At 633 nm, by axis, ε is −1.3 + 23i along a, −0.26 + 25i along b and 5.3 + 22i along c. Depending on the polarisation, it reflects 57% along a, 57% along b and 52% along c, a contrast of 5 points.", "Between 0.5 and 5 eV, a small sphere of it in water absorbs with its most prominent peak at 1.36 eV, where its cross-section for each volume is 6.6 μm² per μm³ and ε is 3.3 + 13i for the polarisation that absorbs most. By 5 eV that cross-section has risen further, to 43. The sphere's plasmon needs ε₁ near −3.5 and a small ε₂.", "From 1.84 eV to 2.92 eV, ε₁ is negative for one polarisation and positive for another, and that is the widest of several such stretches. But to count as hyperbolic it has to be larger in size than ε₂ in both, and no such range is 0.05 eV wide. Within that stretch it comes nearest at 2.32 eV, where ε is −3.4 + 18i along a, 7.2 + 20i along b and 5.0 + 22i along c.", "The remaining notes are on the crystal's structure and ground state.", "The crystal's relaxation moved far from the starting structure.", "The crystal lies 20 meV per atom above another structure of this formula, one from the Materials Project in space group Pnma."]}, "run_times": {"this_property": ["r²SCAN single point with independent-particle optics (4 atoms, 900 k-points, 450-point k-mesh for the optics, 72 bands, k·p interpolation between the k-points): 59 s on 4 vCPUs (Intel Xeon)."]}}